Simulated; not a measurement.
{"formula": "La2Te4O11", "space_group": "C2/c", "property": "band gap under pressure", "method": {"name": "r²SCAN, from cells of slightly less and more volume with the shape and atoms relaxed, at 0 K", "program": "dft", "known_error": "In our tests of r²SCAN on nine mostly stiff crystals without moments, the gap's dE/d ln V was on average 1.0 eV from the measured one and its dE/dP 7 meV per GPa, though a soft crystal's error per GPa can be many times that."}, "notes": ["The slopes leave out spin–orbit coupling, which can change them.", "The remaining notes are on the crystal's structure and ground state.", "The gap in r²SCAN is typically 20 to 30% too narrow, by our tests."], "caution": "Some of these results are doubtful; see the notes after them.", "values": {"gap_slope_with_pressure_meV_per_GPa": null, "gap_slope_with_log_volume_eV": null, "least_direct_gap_slope_with_log_volume_eV": null, "hydrostatic_bulk_modulus_GPa": 44.0}, "structure": {"cell": {"a": 12.864, "b": 5.318, "c": 16.556, "beta": 105.32}, "sites": [["La", "8f", 0.1184, 0.2453, 0.038], ["Te", "8f", 0.1177, 0.2278, 0.7019], ["Te", "8f", 0.1324, 0.2203, 0.3723], ["O", "4e", 0, 0.651, 0.25], ["O", "8f", 0.0261, 0.0968, 0.6026], ["O", "8f", 0.075, 0.3754, 0.4527], ["O", "8f", 0.1443, 0.4508, 0.1717], ["O", "8f", 0.2066, 0.0389, 0.9411], ["O", "8f", 0.2513, 0.4281, 0.3722]], "relaxed_in": "r²SCAN", "starting_structure": "a measured one from the Crystallography Open Database"}, "ground_state": {"method": "r²SCAN", "program": "dft", "energy_above_hull_meV_per_atom": 0, "band_gap_eV": 3.87, "band_gap_with_spin_orbit_eV": 3.84, "magnetic_order": "none"}, "notes_on_the_results": {"notes": ["With 2% less and more volume (steps of 0.02 in ln V), and the shape and atoms relaxed, the pressure changes by +0.96 and −0.80 GPa, which is a bulk modulus of 44.0 GPa. Each 1% of volume changes a by 0.20%, b by 0.26% and c by 0.41%, and the angles too.", "The r²SCAN gap changes by −40 meV when squeezed and by +23 meV when stretched. Those make no single slope. The squeezed side alone gives a dE/d ln V of 1.99 eV and the stretched side 1.16, and neither counts as a result.", "The least direct gap changes by −40 meV when squeezed and by +30 meV when stretched. Those make no single slope. The squeezed side alone gives a dE/d ln V of 2.01 eV and the stretched side 1.52, and neither counts as a result."]}, "run_times": {"this_property": ["r²SCAN relaxation in a fixed cell, 9 runs (34 atoms, 80 k-points): from 45 s (4 steps) to 1.7 min (7 steps) on 16 vCPUs (AMD EPYC), summing to 10 min.", "r²SCAN single point with band energies, 3 runs (34 atoms, 25 k-points): from 19 s (bands at 35 k-points) to 39 s (bands at 34 k-points) on 16 vCPUs (AMD EPYC), summing to 82 s.", "Together these used 3.1 vCPU-hours."]}}